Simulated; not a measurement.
{"formula": "Ac2Fe3CoSi4", "space_group": "P-4m2", "property": "Bader charges", "method": {"name": "r²SCAN, with Bader's analysis of the density", "program": "our DFT code", "known_error": "In our tests on over 100 crystals, our DFT code's and VASP's mean charges of an element differed by 0.01 e in the median, and by about 0.3 e at most, in perchlorates, where our DFT code's match a calculation with all the electrons."}, "notes": ["Sites are numbered by element in the order of the structure's list, and are given only where an element's atoms differ by 0.05 e or more.", "A Bader charge is not an oxidation state: in a salt it's usually smaller, and in an alloy it also counts how the atoms share the space.", "Our own script averages the atoms' charges, and gives any maximum of the density on a bond between two like atoms of a non-metal or metalloid to those atoms.", "Electrons between the atoms, as in an electride, count as an atom's unless the density has a maximum there.", "The values leave out spin–orbit coupling.", "The remaining notes are on the crystal's structure and ground state.", "r²SCAN puts the magnetic metals Cr, Fe and Co too low in energy beside many of their compounds, so one that has been made can seem unstable, most of all where that element is among its competing phases.", "r²SCAN can give a metal moments that are too large, or that the real one lacks, and can choose the wrong order."], "caution": "The crystal's structure or ground state is in some doubt; see the notes after the results.", "structure": {"cell": {"a": 4.146, "c": 10.55}, "sites": [["Ac", "2g", 0, 0.5, 0.2507], ["Fe", "1a", 0, 0, 0], ["Fe", "1b", 0.5, 0.5, 0], ["Fe", "1c", 0.5, 0.5, 0.5], ["Co", "1d", 0, 0, 0.5], ["Si", "2g", 0, 0.5, 0.5994], ["Si", "2g", 0, 0.5, 0.8943]], "relaxed_in": "r²SCAN", "starting_structure": "a guess, made by putting other elements into another crystal's structure, and relaxing or resizing it with learned potentials"}, "values": {"mean_charges_e": {"Ac": 1.67, "Fe": -0.13, "Co": -0.43, "Si": -0.63}, "charges_of_unlike_sites_e": {"Fe1": -0.09, "Fe2": -0.1, "Fe3": -0.19, "Si1": -0.51, "Si2": -0.76}, "mean_basin_volumes_Å3": {"Ac": 23.7, "Fe": 14.1, "Co": 14.7, "Si": 19.2}}, "ground_state": {"method": "r²SCAN", "program": "our DFT code", "energy_above_hull_meV_per_atom": 42, "magnetic_order": "antiferromagnetic"}, "notes_on_the_results": {"notes": ["The remaining notes are on the crystal's structure and ground state.", "In its magnetic order, a distortion strains the crystal by up to 0.5%, which is averaged out in the structure that is given."]}, "run_times": {"this_property": ["Our DFT code, r²SCAN single point with Bader charges (20 atoms, 288 k-points, spin-polarised): 2.5 min on 16 vCPUs (Intel Xeon)."]}}